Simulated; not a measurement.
{"series": "Binding of L, with a charge of −4, to give Fe(II) with 1 × L, at a net charge of −2", "what_changes": "the ligand L", "about": "These values are gathered from the members' own records, and the series may have further members that aren't given here. A pair of members is compared in the methods that have both. The methods disagree on it if two put it in opposite orders, each by more than any stated margin, and it's otherwise too close to tell if one is within that margin. Signs are counted likewise. A percentage is null where the mean size is within the margin. Agreement between methods doesn't show that they're right.", "quantities": [{"quantity": "log₁₀ K of binding, with 12 outer waters", "methods_and_checks": ["Single points in def2-TZVPD and SMD water, with any CCSD(T) in a local approximation (DLPNO) and near its basis limit, on B3LYP-D4's structures and vibrations of the lowest forms that a learned potential proposed, at 25 °C. Any CCSD(T) has ωB97M-V's outer waters. All methods share their arrangements, which scatter by about 6 kJ/mol a solute, so small differences between members may be chance. Against 553 binding constants that were measured, or follow from measured constants, ωB97M-V's values with 12 outer waters were 2.5 powers of ten off on average (50% of their mean size), with a mean error of +1.8. The other methods' average misses were: PBE0-D3(BJ) 3.3, r²SCAN-D4 2.9, CCSD(T) 2.5 (on 131). Between like-charged cases that differ only in the ion or the ligand, the 2741 changes were off by 67% of their measured mean size, and 92% of the 1754 of a power of ten or more had the right sign. Within one oxidation state, the 2708 changes were off by 67% of their measured mean size, and 92% of the 1736 of a power of ten or more had the right sign. The check of ωB97M-V, whose marks were 2 powers of ten, 50% and 85%, was missed."], "members": [{"member": "1-hydroxyethane-1,1-diphosphonate, as C₂H₄O₇P₂⁴⁻", "note": "[Fe(H₂O)₆]²⁺ + C₂H₄O₇P₂⁴⁻ ⇌ [Fe(C₂H₄O₇P₂)(H₂O)₄]²⁻ + 2 H₂O.", "ωB97M-V": 15.0, "PBE0-D3(BJ)": 16.7, "r²SCAN-D4": 16.0}, {"member": "ethylenediaminetetraacetate, as C₁₀H₁₂N₂O₈⁴⁻", "note": "[Fe(H₂O)₆]²⁺ + C₁₀H₁₂N₂O₈⁴⁻ ⇌ [Fe(C₁₀H₁₂N₂O₈)]²⁻ + 6 H₂O.", "ωB97M-V": 29.5, "PBE0-D3(BJ)": 33.3, "r²SCAN-D4": 33.1}], "agreement": {"margin": 0.5, "all methods": {"on_each_member's_sign": {"agree": 2, "disagree": 0}, "on_each_pair's_order": {"agree": 1, "disagree": 0}}, "PBE0-D3(BJ) against ωB97M-V": {"on_each_member's_sign": {"agree": 2, "disagree": 0}, "on_each_pair's_order": {"agree": 1, "disagree": 0}, "mean_difference": 2.75, "mean_absolute_difference_as_percent_of_the_mean_size": 12.4, "mean_absolute_difference_in_changes_between_members_as_percent_of_their_mean_size": 14.5}, "r²SCAN-D4 against ωB97M-V": {"on_each_member's_sign": {"agree": 2, "disagree": 0}, "on_each_pair's_order": {"agree": 1, "disagree": 0}, "mean_difference": 2.3, "mean_absolute_difference_as_percent_of_the_mean_size": 10.3, "mean_absolute_difference_in_changes_between_members_as_percent_of_their_mean_size": 17.9}}}, {"quantity": "log₁₀ K of binding, with no outer waters", "methods_and_checks": ["Single points in def2-TZVPD and SMD water, with any CCSD(T) in a local approximation (DLPNO) and near its basis limit, on B3LYP-D4's structures and vibrations of the lowest forms that a learned potential proposed, at 25 °C. Each species' form was chosen by ωB97M-V, allowing for outer waters, and so needn't be its lowest without them, or in another method. Against 553 binding constants that were measured, or follow from measured constants, ωB97M-V's values with no outer waters were 9.3 powers of ten off on average (185% of their mean size), with a mean error of +9.3. The other methods' average misses were: PBE0-D3(BJ) 10.0, r²SCAN-D4 10.1, LC-ωPBE-D3(BJ) 10.4, CCSD(T) 9.1 (on 188). Between like-charged cases that differ only in the ion or the ligand, the 2741 changes were off by 121% of their measured mean size, and 93% of the 1754 of a power of ten or more had the right sign. Within one oxidation state, the 2708 changes were off by 120% of their measured mean size, and 93% of the 1736 of a power of ten or more had the right sign. The check of ωB97M-V, whose marks were 2 powers of ten, 50% and 85%, was missed."], "members": [{"member": "1-hydroxyethane-1,1-diphosphonate, as C₂H₄O₇P₂⁴⁻", "note": "[Fe(H₂O)₆]²⁺ + C₂H₄O₇P₂⁴⁻ ⇌ [Fe(C₂H₄O₇P₂)(H₂O)₄]²⁻ + 2 H₂O.", "ωB97M-V": 28.1, "PBE0-D3(BJ)": 30.0, "r²SCAN-D4": 30.1, "LC-ωPBE-D3(BJ)": 29.5}, {"member": "ethylenediaminetetraacetate, as C₁₀H₁₂N₂O₈⁴⁻", "note": "[Fe(H₂O)₆]²⁺ + C₁₀H₁₂N₂O₈⁴⁻ ⇌ [Fe(C₁₀H₁₂N₂O₈)]²⁻ + 6 H₂O.", "ωB97M-V": 43.8, "PBE0-D3(BJ)": 44.8, "r²SCAN-D4": 44.5, "LC-ωPBE-D3(BJ)": 48.0}], "agreement": {"margin": 0.5, "all methods": {"on_each_member's_sign": {"agree": 2, "disagree": 0}, "on_each_pair's_order": {"agree": 1, "disagree": 0}}, "PBE0-D3(BJ) against ωB97M-V": {"on_each_member's_sign": {"agree": 2, "disagree": 0}, "on_each_pair's_order": {"agree": 1, "disagree": 0}, "mean_difference": 1.45, "mean_absolute_difference_as_percent_of_the_mean_size": 4.0, "mean_absolute_difference_in_changes_between_members_as_percent_of_their_mean_size": 5.7}, "r²SCAN-D4 against ωB97M-V": {"on_each_member's_sign": {"agree": 2, "disagree": 0}, "on_each_pair's_order": {"agree": 1, "disagree": 0}, "mean_difference": 1.35, "mean_absolute_difference_as_percent_of_the_mean_size": 3.8, "mean_absolute_difference_in_changes_between_members_as_percent_of_their_mean_size": 8.3}, "LC-ωPBE-D3(BJ) against ωB97M-V": {"on_each_member's_sign": {"agree": 2, "disagree": 0}, "on_each_pair's_order": {"agree": 1, "disagree": 0}, "mean_difference": 2.8, "mean_absolute_difference_as_percent_of_the_mean_size": 7.8, "mean_absolute_difference_in_changes_between_members_as_percent_of_their_mean_size": 17.8}}}, {"quantity": "the product's shortest bond from the centre to that ligand, in Å", "methods_and_checks": ["B3LYP-D4 in C-PCM water, with no outer waters. Each species' form was chosen by ωB97M-V, allowing for outer waters, and so needn't be its lowest without them, or in another method."], "members": [{"member": "1-hydroxyethane-1,1-diphosphonate, as C₂H₄O₇P₂⁴⁻", "note": "In [Fe(C₂H₄O₇P₂)(H₂O)₄]²⁻.", "B3LYP-D4": 2.012}, {"member": "ethylenediaminetetraacetate, as C₁₀H₁₂N₂O₈⁴⁻", "note": "In [Fe(C₁₀H₁₂N₂O₈)]²⁻.", "B3LYP-D4": 2.099}]}]}